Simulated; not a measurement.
{"formula": "Ba2Be2HfO6", "space_group": "R-3m", "property": "effective masses", "method": {"name": "r²SCAN without spin–orbit coupling or phonons, as the bare bands' conductivity masses, averaged over each edge's carriers at 300 K", "program": "The DFT code and BoltzTraP2 26.3.1", "known_error": "In our tests against HSE06 with spin–orbit coupling, r²SCAN's mean masses were 8% off for the electrons of 12 semiconductors and 13% off for the holes of nine, which were mostly too light."}, "notes": ["A carrier's mass is the harmonic mean over directions.", "The distance to the next band is the least at one k-point, among the states within 0.1 eV of the edge.", "The remaining notes are on the crystal's structure and ground state.", "The gap in r²SCAN is typically 20 to 30% too narrow, by our tests."], "structure": {"cell": {"a": 5.545, "c": 16.547}, "sites": [["Ba", "6c", 0, 0, 0.2225], ["Be", "6c", 0, 0, 0.4132], ["Hf", "3a", 0, 0, 0], ["O", "18h", 0.1605, 0.8395, 0.5903]], "relaxed_in": "r²SCAN", "starting_structure": "a calculated one from the Alexandria database"}, "values": {"electron_mass_mₑ": 1.4, "electron_masses_by_direction_mₑ": {"in the ab plane": 1.8, "along c": 1.0}, "electron_density_of_states_mass_mₑ": 1.7, "effective_density_of_conduction_states_at_300_K_per_cm3": 5.4e+19, "conduction_bottom_at": "Γ", "distance_to_the_next_conduction_band_eV": 0.02, "hole_mass_mₑ": 1.3, "hole_masses_by_direction_mₑ": {"in the ab plane": 0.97, "along c": 5.4}, "hole_density_of_states_mass_mₑ": 1.6, "effective_density_of_valence_states_at_300_K_per_cm3": 5.2e+19, "valence_top_at": "Γ", "distance_to_the_next_valence_band_eV": 0.26}, "ground_state": {"method": "r²SCAN", "program": "dft", "energy_above_hull_meV_per_atom": 34, "magnetic_order": "none"}, "run_times": {"this_property": ["r²SCAN single point with band energies, 2 runs (11 atoms, 4×4×4 k-mesh): 9 s (bands at 11 k-points) and 14 s (bands at 49 k-points) on 4 vCPUs (Intel Xeon).", "r²SCAN single point with band energies, 4 runs (11 atoms, 4×4×4 k-mesh): from 9 s (bands at 258 k-points) to 13 s (bands at 320 k-points) on 16 vCPUs (Intel Xeon), summing to 46 s.", "BoltzTraP2, band interpolation and Boltzmann transport (11 atoms, 10 bands, 548 irreducible k-points): 28 s on 4 vCPUs (AMD EPYC).", "Together these used 16 vCPU-minutes."]}}